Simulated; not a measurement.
{"formula": "RbTl2PuBr6", "space_group": "P2_1/c", "property": "magnetic ordering temperature, exchange couplings and magnons", "method": {"name": "r²SCAN+U (U = 1 eV on Pu) fit to collinear orders' energies, with a classical Monte Carlo", "program": "The DFT code and UppASD 6.0.2", "known_error": "Our tests had too few crystals with such spins to give its error."}, "notes": ["These values belong to the calculated collinear order, which may well not be the real one, and another order would have others.", "The couplings are from the energies of collinear orders, with the relaxed crystal held. 13 runs were made, in cells of up to 40 atoms. The k-meshes have 8 to 12 points.", "The remaining notes are on the crystal's structure and ground state.", "With spin–orbit coupling a gap in r²SCAN+U is usually too narrow, so it needn't be nearer the real one than the gap without.", "r²SCAN+U can choose the wrong magnetic order, or give one to a crystal that really has none."], "caution": "Some of these results are doubtful; see the notes after them.", "values": {"curie_temperature_K": null}, "structure": {"cell": {"a": 7.766, "b": 8.832, "c": 13.142, "beta": 121.2}, "sites": [["Rb", "2a", 0, 0, 0], ["Tl", "4e", 0.1979, 0.0791, 0.7293], ["Pu", "2d", 0.5, 0, 0.5], ["Br", "4e", 0.1463, 0.1602, 0.4578], ["Br", "4e", 0.2532, 0.7291, 0.4065], ["Br", "4e", 0.4216, 0.082, 0.2676]], "relaxed_in": "r²SCAN+U (U = 1 eV on Pu)", "starting_structure": "a calculated one from the Alexandria database"}, "ground_state": {"method": "r²SCAN+U", "program": "dft", "energy_above_hull_meV_per_atom": 24, "magnetic_order": "ferromagnetic", "kind_of_order_is_decided_in_this_method": false}, "notes_on_the_results": {"notes": ["Because of the f moments of Pu, none of the figures below is given as a value.", "They are fitted to E = −Σ J e·e over pairs of unit vectors, so a positive J favours parallel spins. There are 4 couplings, out to 8.8 Å, which take in those of longer bonds. The fit misses the energies by 0.00 meV per spin, where those energies span 0.04 meV per spin. The spins are Pu 5.0 μB, by the orders' net moments. Spin–orbit coupling is left out, and the functional describes the f moments of Pu badly, so what follows may be far from the truth.", "No coupling reaches 0.01 meV, so its spins are as good as free, and there are no values.", "The remaining notes are on the crystal's structure and ground state.", "The ground state's moments on plutonium are the spins alone, without the orbital moments that spin–orbit coupling brings. The real moments on plutonium, and their order, may be quite different, or they may vanish.", "The magnetic order is undecided, since the lowest states are too close to rank with confidence. The spins lie 7.8 Å or more apart and hardly couple, so they would be paramagnetic at all but the lowest temperatures."]}, "run_times": {"this_property": ["r²SCAN+U single point, 12 runs (spin-polarised): from 28 s (40 atoms, 9 k-points) to 4.2 min (40 atoms, 8 k-points) on 16 vCPUs, summing to 17 min.", "r²SCAN+U single point (20 atoms, 12 k-points, spin-polarised): 2.8 min on 4 vCPUs (Intel Xeon).", "Together these used 4.7 vCPU-hours."]}}